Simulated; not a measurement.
{"formula": "Zr2Cu2GeSiAs2", "space_group": "P-4m2", "property": "plasma frequency and Fermi velocity", "method": {"name": "r²SCAN", "program": "The DFT code and BoltzTraP2 26.3.1", "known_error": "In our tests on 28 metals, its plasma frequencies missed the measured ones by 13% in the median and were mostly too high, most of all in the magnets Fe and FeSn, at 1.7 and 2.6 times the measured."}, "notes": ["BoltzTraP2 interpolated the bands from 980 irreducible k-points. The sums over the Fermi surface are at 300 K, without spin–orbit coupling. The plasma frequency is Drude's, unscreened. All electrons are taken to have one mean free path λ, which isn't calculated. Correlations that make electrons heavier are left out."], "values": {"plasma_frequency_eV": 3.18, "rms_fermi_velocity_1e5_m_per_s": 6.75, "resistivity_times_mean_free_path_1e-16_ohm_m2": 34.5, "lowest_plasma_frequency_eV": 1.95, "highest_plasma_frequency_eV": 3.65, "resistivity_times_mean_free_path_along_best_axis_1e-16_ohm_m2": 27.5, "resistivity_times_mean_free_path_along_worst_axis_1e-16_ohm_m2": 69.7}, "structure": {"cell": {"a": 3.68, "c": 9.692}, "sites": [["Zr", "2g", 0, 0.5, 0.276], ["Cu", "1a", 0, 0, 0], ["Cu", "1b", 0.5, 0.5, 0], ["Ge", "1c", 0.5, 0.5, 0.5], ["Si", "1d", 0, 0, 0.5], ["As", "2g", 0, 0.5, 0.8253]], "relaxed_in": "r²SCAN", "starting_structure": "a calculated one from the Open Quantum Materials Database"}, "ground_state": {"method": "r²SCAN", "program": "dft", "energy_above_hull_meV_per_atom": 24, "magnetic_order": "none"}, "notes_on_the_results": {"notes": ["The plasma frequency is 3.65 eV in the ab plane and 1.95 along c, with a root mean square of 3.18. On their own k-mesh, these sums have 0.14 states per eV and atom at the Fermi level.", "The resistivity times λ is 27.5 × 10⁻¹⁶ Ω m² in the ab plane and 69.7 along c, with a harmonic mean of 34.5."]}, "run_times": {"this_property": ["r²SCAN single point with band energies, 2 runs (8 atoms, 324 k-points): 18 s (bands at 72 k-points) and 27 s (bands at 164 k-points) on 4 vCPUs (AMD EPYC).", "r²SCAN single point with band energies, 5 runs (8 atoms, 324 k-points): from 15 s (bands at 385 k-points) to 27 s (bands at 980 k-points) on 16 vCPUs (AMD EPYC), summing to 93 s.", "BoltzTraP2, band interpolation and Boltzmann transport, 4 runs (8 atoms, 4 bands): from 4 s (164 irreducible k-points) to 12 s (980 irreducible k-points) on 4 vCPUs (AMD EPYC), summing to 27 s.", "Together these used 30 vCPU-minutes."]}}